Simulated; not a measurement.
{"formula": "Ru3Rh", "space_group": "Pmmn", "property": "relaxed structure and formation energy", "method": {"name": "r²SCAN", "program": "dft", "known_error": "On alloys and other crystals with few anions or none in our tests, it missed measured formation enthalpies by 0.05 eV per atom and volumes by 1.5% on average. Its competing phases and elements may have used any of our builds. Put on one zero, their energies agreed within 0.13 meV per atom in nine of ten, but about one magnetic run in fifty ended in another state."}, "notes": ["A learned potential took the relaxation's first steps, and DFT finished it. No distortion of lower symmetry was looked for, except any that an order of spins or orbitals brings, so the crystal may be unstable against one.", "The hull is built from a list of measured and predicted phases of these elements, in the same method. Most of those were relaxed by a learned potential and then loosely by DFT, which in a few left the potential's cell as it was.", "In our tests the cohesive energies of 22 transition metals missed by 0.4 eV per atom on average, and a compound carries its elements' errors in proportion.", "The states at the Fermi level are averaged over about 0.1 eV.", "A label such as Ru1 counts that element's sites, in the structure's order.", "The formation energy is relative to hcp Ru and fcc Rh."], "structure": {"origin_choice": 2, "cell": {"a": 4.27, "b": 5.408, "c": 4.688}, "sites": [["Ru", "2a", 0.25, 0.25, 0.1693], ["Ru", "4e", 0.25, 0.0003, 0.6664], ["Rh", "2b", 0.25, 0.75, 0.1642]], "relaxed_in": "r²SCAN", "before_relaxation": {"source": "a calculated one from the Alexandria database", "space_group": "Pmmn", "origin_choice": 2, "cell": {"a": 4.319, "b": 5.456, "c": 4.734}, "sites": [["Ru", "2a", 0.25, 0.25, 0.169], ["Ru", "4e", 0.25, 0.0003, 0.666], ["Rh", "2b", 0.25, 0.75, 0.1636]]}}, "values": {"formation_energy_eV_per_atom": 0.006, "energy_above_hull_meV_per_atom": 13, "cohesive_energy_eV_per_atom": 6.08, "band_gap_eV": 0.0, "states_at_fermi_level_per_eV_per_atom": 0.88, "unenhanced_sommerfeld_coefficient_mJ_per_K2_per_mol_of_atoms": 2.08, "density_g_per_cm3": 12.46, "volume_Å3_per_atom": 13.53, "magnetic_order": "none", "dimensions_of_bonding": 3, "is_polar": false, "nearest_neighbours_Å": {"Ru–Ru": 2.64, "Ru–Rh": 2.65}, "neighbours": {"Ru1": "8 Ru (4 at 2.64, 2 at 2.69 and 2 at 2.72 Å) and 4 Rh (2 at 2.65 and 2 at 2.70 Å) [anticuboctahedron]", "Ru2": "8 Ru at 2.64 to 2.72 Å and 4 Rh (2 at 2.65, 1 at 2.70 and 1 at 2.72 Å) [anticuboctahedron]", "Rh": "12 Ru (6 at 2.65, 4 at 2.70 and 2 at 2.72 Å) [anticuboctahedron]"}, "shortest_distances_of_other_pairs_Å": {"Rh–Rh": 3.77}, "lowest_mixture_of_other_formulas": [{"formula": "Ru2Rh", "space_group": "Cmcm", "share_of_atoms": 0.75, "formation_energy_eV_per_atom": -0.008, "structure_is_from": "Alexandria"}, {"formula": "Ru", "share_of_atoms": 0.25}], "energy_above_that_mixture_meV_per_atom": 13}, "notes_on_the_results": {"notes": ["Another structure of this formula, one from the Materials Project in space group P6_3/mmc, is level with the crystal, and has nearly the same volume.", "No lower state came from starting with parallel or opposed spins."]}, "run_times": {"relaxation_and_ground_state": ["The learned potential PET-MAD, first guess at the structure, which DFT may not use (8 atoms): 12 s on 4 vCPUs (Intel Xeon).", "r²SCAN single point, 19 runs (8 atoms): from 7 s (300 k-points, light settings) to 28 s (300 k-points, spin-polarised, light settings) on 4 vCPUs (Intel Xeon), summing to 5.4 min.", "r²SCAN single point (16 atoms, 150 k-points, spin-polarised, light settings): 11 s on 16 vCPUs (Intel Xeon).", "r²SCAN relaxation, 2 runs (8 atoms): 6 s (360 k-points, 5 steps) and 13 s (864 k-points, 4 steps) on 16 vCPUs (Intel Xeon).", "r²SCAN single point with band energies (8 atoms, 420 k-points, bands at 342 k-points): 13 s on 16 vCPUs (Intel Xeon).", "Together these used 34 vCPU-minutes."]}}